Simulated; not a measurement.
{"title": "H₂O replacing OCH₃ on (*O)₃Si(OCH₃), on α-cristobalite SiO₂(101) with 4.9 OCH₃ per nm²", "sort": "exchange of an end group", "process": "chemical etching, by neutral molecules or atoms in a vacuum, with no ions, light or solvent", "equation": "(*O)₃Si(OCH₃) + H₂O(g) → (*O)₃Si(OH) + CH₃OH(g)", "notation": "A star marks an atom that is bound to the rest of the solid, a dot a dangling bond, and (g) one molecule or atom in the gas.", "surface": "α-cristobalite SiO₂(101) with 4.9 OCH₃ per nm².", "molecules": ["H₂O, water"], "series": [{"series": "A molecule breaks one of a surface atom's bonds (the proton's relay: none; the surface: α-cristobalite SiO₂(101) with 4.9 OCH₃ per nm²; the site: 1; the bond: to OCH₃; the atom's end groups: (OCH₃); the atom's bonds to the solid: 3)", "what_changes": "the etchant", "here": "H₂O"}, {"series": "A molecule breaks one of a surface atom's bonds (the etchant: H₂O; the proton's relay: none; the atom's end groups: (OCH₃); the atom's bonds to the solid: 3; the kind of bond: an end group's)", "what_changes": "the surface and its site", "here": "α-cristobalite SiO₂(101) with 4.9 OCH₃ per nm²; site 1; (*O)₃Si(OCH₃); bond to OCH₃"}], "method": {"slab": "The slab was cut from the bulk crystal, with two sheets of tetrahedra. Its lowest layers are held at the bulk's places, and their cut bonds are capped with H. Its top was annealed with the learned potential PET-MAD-S 1.6, and r²SCAN+rVV10 then chose among several forms. For this record DFT relaxed all but the 40 held atoms of the slab's 136 (Si₃₂C₈H₃₂O₆₄), in a periodic cell of 12.86 by 12.86 Å at 99° (1.63 nm²) that is 25 Å high. The cell's sides and the held atoms' places were set beforehand, with our DFT code, another plane-wave PAW code.", "dft": "Plane-wave PAW DFT in VASP 6.6.1, with a cutoff of 500 eV, the Γ point alone, Gaussian smearing of 0.01 eV and a dipole correction. Each gas is one molecule in a box, at the same cutoff. The PAW datasets are VASP's C_GW_new, H_GW, O_GW_new and Si, whose projectors are applied in real space on slabs. Structures were converged on r²SCAN+rVV10's own forces, to 0.03 eV/Å unless a doubt says otherwise, by our optimiser, in which a learned potential only chooses the next point. Each energy is then a single point from a fresh start, with its total moment held at a whole number. Where a closed shell on a slab had orbitals that polarise easily, or a narrow gap, a start with opposed moments was tried too, and a triplet if that won, if the gap was narrow or, in r²SCAN+rVV10, if one atom had filled and empty levels close together. A molecule with a small gap was tried at other total moments. Other methods began from r²SCAN+rVV10's moments, and on a slab kept an open shell's total. The lowest state is given, and that search can miss a lower one. The values in HSE06-D3(BJ), rev-vdW-DF2 and RPBE are such single points on r²SCAN+rVV10's structures, and not those methods' own minima or saddles. RPBE has no dispersion term, so can put a state that dispersion binds, as it does a large adsorbed molecule, far too high. Short launches in RPBE start each run, seed its spins, and print the charges of r²SCAN+rVV10's orbitals, which they then hold still. Their energies and forces, of which VASP can warn, aren't used. HSE06's exact exchange is on VASP's coarser grid (PRECFOCK = Fast), which by an estimate puts about 1% of such cases off by 0.02 to 0.05 eV, or over 10% of a small value.", "search": "Paths were searched with the potential PET-MAD (PET-MAD-S 1.6, learned from r²SCAN without spin), with D3(BJ) added. From 1 choice of reacting atoms it relaxed 116 poses with the bonds half made, tried to climb from 10 of them to saddles, and drove the bonds from 10 other starts, and found 20 paths, repeats included. 4 of the lowest paths were then tried in DFT. The record gives one that runs downhill from the gas if there is one, and otherwise the lowest, preferring those without side reactions. Each saddle has a negative curvature in DFT, and was followed down on both sides. A lower path, or another reaction altogether, may exist. Any barrier between the gas and the path's start wasn't searched for in DFT. Beside those counts, a second search from 26 new starts, with another learned potential, offered DFT one further path. The lowest product was also sought by a second search, from new starts.", "clusters": "A value “on a cluster” is the slab's in HSE06-D3(BJ), plus the named method's less HSE06-D3(BJ)'s on CH8O5Si, which is cut from each structure around the reacting atoms, with H on its 3 cut bonds. A gas is its own cluster. Those runs are PySCF's, all-electron and scalar-relativistic (X2C), with density fitting and no counterpoise correction. The functionals are in x2c-TZVPPall with added diffuse functions, and the VV10 and rVV10 terms are evaluated on densities that were converged without them. CCSD(T) is on restricted Hartree–Fock orbitals in x2c-TZVPPall, with a frozen core, and without the empty natural orbitals that MP2 and HSE06 hardly fill. MP2 adds those orbitals and the step to x2c-QZVPPall with diffuse functions, without extrapolating. Whatever the cluster leaves out, such as most of a molecule's binding by dispersion, stays the hybrid's. As a test of the cut, the change from r²SCAN+rVV10 to HSE06-D3(BJ) in the barrier differs by 0.00 eV between cluster and slab, or 0% of that value. In six steps of deposition, ωB97M-V's values on a cluster lay a mean 0.07 eV (6%) from its values on the whole slab in our DFT code, mostly binding more, and 0.19 eV (25%) for one adsorption.", "zero_point_terms": "They are harmonic, from the vibrations of 12 atoms at and around the reacting bonds, with all the others held. DFT's are from central differences of 0.03 Å, which soften the turning of an X–H, so that a free H₂'s or HF's reads up to about 200i cm⁻¹. "}, "known_errors": ["Where 17 saddles from the same search were set against experiments, mostly for small molecules on silicon and metals, r²SCAN+rVV10's energy from the gas was off by 0.38 eV on average (70% of their mean size), and too low in 16. Against seven measured activation energies of eliminations from silanes, halodisilanes and germanes in the gas, r²SCAN+rVV10 with zero-point terms was off by 0.18 eV on average (8%), and missed our mark on the changes between like reactions (0.28 eV off, or about 100% of their mean size). On those molecules ωB97M-V (7%) and CCSD(T) (5%) met our marks. The highest step of one atom's removal didn't predict the measured activation energies of eight whole etches of Si and SiO₂, and missed our mark. Three of those, all by halogens or their atoms, had a stage for which no path to a stable product was found, and the other five were off by 0.8 eV on average (about 80%). These checks, and any counts of repeated searches, are from calculations in our DFT code, another code. The quickest 26 of 28 steps that were searched afresh in both codes had the same sort of outcome, though in one a search found only a part of the path. Their r²SCAN+rVV10 barriers and other energies differed by a mean 0.018 eV (under 2%), and by at most 0.05 eV but for two reaction energies (0.13 and 0.28 eV), whose searches probably found different products. The other 2 weren't compared.", "In a random 44 steps with a whole barrier, a harder search from another seed moved that by a mean 0.04 eV (3%), and lowered no highest saddle by over 0.05 eV, but in two it found only a barrier 0.3 or 0.5 eV (5 or 48%) higher. Of eight with a partial or stray path, it lowered one by 1.05 eV (75% of those barriers' mean). Of 11 with no barrier, it gave a saddle in one. ", "Energies are electronic ones, extrapolated to no smearing, with no zero-point, thermal or entropy terms and no spin–orbit coupling. They hold for this slab and coverage, and the slab's size wasn't varied for this case."], "reacting_bonds": {"mechanism_searched": "The reacting Si atom gains OH, and the O atom from which it parts gains H.", "site_and_mechanism": "directly", "bonds_to_form": ["Si81–O137", "O117–H138"], "bonds_to_break": ["O137–H138", "Si81–O117"]}, "outcome": "One saddle was found on the path.", "values": [{"quantity": "barrier", "definition": "The energy of the saddle less that of the path's start.", "eV": {"r²SCAN+rVV10": 1.48, "CCSD(T) on a cluster": 1.67, "HSE06-D3(BJ)": 1.56, "rev-vdW-DF2": 1.43, "RPBE": 1.78, "ωB97M-V on a cluster": 1.58}, "agreement": "The slab's 3 methods with dispersion span 0.13 eV, or 9% of r²SCAN+rVV10's value.", "zero_point_term_to_add_eV": {"r²SCAN+rVV10": -0.05}}, {"quantity": "saddle's energy from the gas", "definition": "The energy of the saddle less that of the reactants apart. It's negative where the saddle lies below the gas's level.", "eV": {"r²SCAN+rVV10": 1.0, "CCSD(T) on a cluster": 1.27, "HSE06-D3(BJ)": 1.14, "rev-vdW-DF2": 1.01, "RPBE": 1.74, "ωB97M-V on a cluster": 1.16}, "agreement": "The slab's 3 methods with dispersion agree on the sign, and span 0.14 eV, or 14% of r²SCAN+rVV10's value. RPBE, without dispersion, has the same sign as r²SCAN+rVV10.", "zero_point_term_to_add_eV": {"r²SCAN+rVV10": 0.04}}, {"quantity": "reverse barrier", "definition": "The energy of the saddle less that of the path's end.", "eV": {"r²SCAN+rVV10": 1.28, "CCSD(T) on a cluster": 1.44, "HSE06-D3(BJ)": 1.36, "rev-vdW-DF2": 1.22, "RPBE": 1.65, "ωB97M-V on a cluster": 1.35}, "agreement": "The slab's 3 methods with dispersion span 0.14 eV, or 11% of r²SCAN+rVV10's value.", "zero_point_term_to_add_eV": {"r²SCAN+rVV10": -0.05}}, {"quantity": "adsorption energy", "definition": "The energy of the path's start less that of the reactants apart. It's negative where the gas binds, before it reacts. Only places near the reacting sites were searched.", "eV": {"r²SCAN+rVV10": -0.48, "CCSD(T) on a cluster": -0.41, "HSE06-D3(BJ)": -0.42, "rev-vdW-DF2": -0.42, "RPBE": -0.03, "ωB97M-V on a cluster": -0.42}, "agreement": "The slab's 3 methods with dispersion agree on the sign, and span 0.06 eV, or 12% of r²SCAN+rVV10's value.", "zero_point_term_to_add_eV": {"r²SCAN+rVV10": 0.08}}, {"quantity": "reaction energy", "definition": "The energy of the products apart less that of the reactants apart. It's negative where the step releases energy. The surface after was relaxed from this path's end, and may not be in its lowest form.", "eV": {"r²SCAN+rVV10": 0.13, "CCSD(T) on a cluster": 0.2, "HSE06-D3(BJ)": 0.17, "rev-vdW-DF2": 0.17, "RPBE": 0.04, "ωB97M-V on a cluster": 0.18}, "agreement": "The slab's 3 methods with dispersion agree on the sign, and span 0.04 eV, or 31% of r²SCAN+rVV10's value. RPBE, without dispersion, has the same sign as r²SCAN+rVV10.", "zero_point_term_to_add_eV": {"r²SCAN+rVV10": 0.03}}, {"quantity": "reaction energy to the lowest product found", "definition": "The same equation's energy, to the lowest product of a separate search over sites and conformers, which a learned potential proposed and DFT relaxed. No path to that product was calculated. This case's series take this value. Its route or site: directly. In it Si81 is bonded to O85, O78, O137 and O57; O137 is bonded to H139 and Si81.", "eV": {"r²SCAN+rVV10": 0.06, "HSE06-D3(BJ)": 0.08, "rev-vdW-DF2": 0.08, "RPBE": -0.14}, "agreement": "The slab's 3 methods with dispersion agree on the sign, and span 0.02 eV. RPBE, without dispersion, has the opposite sign to r²SCAN+rVV10."}, {"quantity": "reaction energy before anything leaves", "definition": "The energy of the path's end less that of the reactants apart.", "eV": {"r²SCAN+rVV10": -0.28, "CCSD(T) on a cluster": -0.17, "HSE06-D3(BJ)": -0.22, "rev-vdW-DF2": -0.21, "RPBE": 0.1, "ωB97M-V on a cluster": -0.19}, "agreement": "The slab's 3 methods with dispersion agree on the sign, and span 0.07 eV, or 25% of r²SCAN+rVV10's value. RPBE, without dispersion, has the opposite sign to r²SCAN+rVV10.", "zero_point_term_to_add_eV": {"r²SCAN+rVV10": 0.09}}, {"quantity": "desorption energy of what leaves", "definition": "The energy of the products apart less that of the path's end. It includes the surface's relaxation afterwards, and no barrier to it was searched for.", "eV": {"r²SCAN+rVV10": 0.41, "CCSD(T) on a cluster": 0.37, "HSE06-D3(BJ)": 0.38, "rev-vdW-DF2": 0.38, "RPBE": -0.06, "ωB97M-V on a cluster": 0.37}, "agreement": "The slab's 3 methods with dispersion agree on the sign, and span 0.03 eV, or 7% of r²SCAN+rVV10's value. RPBE, without dispersion, has the opposite sign to r²SCAN+rVV10.", "zero_point_term_to_add_eV": {"r²SCAN+rVV10": -0.05}}], "rate_constants": {"about": "log₁₀ of rates in s⁻¹ over one saddle at one site, by harmonic transition-state theory. Each takes its method's energies, and r²SCAN+rVV10's quantum vibrations of the atoms that the zero-point terms cover, with those under 50 cm⁻¹ raised to that. The spread is that of the methods with dispersion. It isn't the whole error, since tunnelling, other paths, anharmonic motion and the other atoms' entropy are left out. None is given where a barrier is too low for the theory, or from a molecule that the method binds by under 3kT. They haven't been checked against measurements, and aren't rates of growth or etching.", "tables": [{"of": "From the gas over the saddle. It's for a free site and an ideal gas at 1 Torr, and holds while adsorbed molecules mostly desorb again. None is given where they would mostly fill the site.", "rates": [{"celsius": 25, "log10_per_second": {"r²SCAN+rVV10": -15.4, "CCSD(T) on a cluster": -19.9, "HSE06-D3(BJ)": -17.8, "rev-vdW-DF2": -15.5, "RPBE": -27.9, "ωB97M-V on a cluster": -18.1}, "spread_in_decades": 4.5}, {"celsius": 250, "log10_per_second": {"r²SCAN+rVV10": -8.1, "CCSD(T) on a cluster": -10.6, "HSE06-D3(BJ)": -9.4, "rev-vdW-DF2": -8.2, "RPBE": -15.2, "ωB97M-V on a cluster": -9.6}, "spread_in_decades": 2.5}, {"celsius": 600, "log10_per_second": {"r²SCAN+rVV10": -4.1, "CCSD(T) on a cluster": -5.6, "HSE06-D3(BJ)": -4.9, "rev-vdW-DF2": -4.1, "RPBE": -8.3, "ωB97M-V on a cluster": -5.0}, "spread_in_decades": 1.5}]}, {"of": "From the path's start over the saddle. The molecule can desorb instead, so this doesn't rank gases by how readily they react.", "rates": [{"celsius": 25, "log10_per_second": {"r²SCAN+rVV10": -13.0, "CCSD(T) on a cluster": -16.3, "HSE06-D3(BJ)": -14.4, "rev-vdW-DF2": -12.2, "RPBE": null, "ωB97M-V on a cluster": -14.6}, "spread_in_decades": 4.1}, {"celsius": 250, "log10_per_second": {"r²SCAN+rVV10": -2.8, "CCSD(T) on a cluster": -4.6, "HSE06-D3(BJ)": -3.5, "rev-vdW-DF2": -2.3, "RPBE": null, "ωB97M-V on a cluster": -3.7}, "spread_in_decades": 2.3}, {"celsius": 600, "log10_per_second": {"r²SCAN+rVV10": 2.6, "CCSD(T) on a cluster": 1.5, "HSE06-D3(BJ)": 2.2, "rev-vdW-DF2": 2.9, "RPBE": null, "ωB97M-V on a cluster": 2.1}, "spread_in_decades": 1.4}]}, {"of": "Backwards from the path's end over the saddle. The molecule can desorb instead, so this doesn't rank gases by how readily they react.", "rates": [{"celsius": 25, "log10_per_second": {"r²SCAN+rVV10": -9.3, "CCSD(T) on a cluster": -11.8, "HSE06-D3(BJ)": -10.6, "rev-vdW-DF2": -8.2, "RPBE": null, "ωB97M-V on a cluster": -10.3}, "spread_in_decades": 3.6}, {"celsius": 250, "log10_per_second": {"r²SCAN+rVV10": -0.4, "CCSD(T) on a cluster": -1.9, "HSE06-D3(BJ)": -1.2, "rev-vdW-DF2": 0.2, "RPBE": null, "ωB97M-V on a cluster": -1.0}, "spread_in_decades": 2.1}, {"celsius": 600, "log10_per_second": {"r²SCAN+rVV10": 4.2, "CCSD(T) on a cluster": 3.4, "HSE06-D3(BJ)": 3.8, "rev-vdW-DF2": 4.6, "RPBE": null, "ωB97M-V on a cluster": 3.9}, "spread_in_decades": 1.2}]}]}, "states": {"about": "All of these are r²SCAN+rVV10's, unless a key names another method. An atom's number is its place in the cell, and a bonded neighbour is any atom within about 1.3 times the sum of the covalent radii, which at a saddle can be a mere contact. Energies count from the surface before the step, with any arriving gas far away. An imaginary wavenumber is from DFT's curvature along a direction that the optimiser's model gave, so its size is roughly a lower limit. Stiff vibrations are the harmonic ones above 1300 cm⁻¹, of the atoms around the reacting bonds alone. A slab's gap and edges are those of the whole thin slab at its k-points, surface states and underside included, so they aren't the material's own. Where a molecule has no bound empty level, its LUMO is a state of its box. The dipole is the whole cell's, and is positive where its positive end is on top. Bader's charges are from VASP's smooth valence density, in basins that critic2 found, and in tests lay up to 0.23 e from those of our DFT code (about 6% of Si's, and 10% of H's). ", "in_order": [{"state": "the surface before the step", "is": "a minimum", "lengths_Å": {"Si81–O117": 1.62}, "stiff_vibrations_per_cm": [1469, 1485, 1501, 3005, 3083, 3107], "bonded_neighbours_Å": {"Si81": "O78 1.61, O117 1.62, O85 1.62, O57 1.62", "O117": "C121 1.43, Si81 1.62"}, "bader_charges_e": {"Si81": 3.24, "O117": -1.4}, "gap_eV": {"r²SCAN+rVV10": 6.24, "HSE06-D3(BJ)": 6.95}, "band_edges_from_the_vacuum_eV": {"r²SCAN+rVV10": {"highest_filled": -6.72, "lowest_empty": -0.48}, "HSE06-D3(BJ)": {"highest_filled": -7.59, "lowest_empty": -0.64}}, "dipole_e_Å": 0.73, "angles_deg": {"Si81–O117–C121": 123}}, {"state": "the arriving gas", "is": "a molecule of H₂O", "lengths_Å": {"O137–H138": 0.96}, "stiff_vibrations_per_cm": [1629, 3778, 3882], "bonded_neighbours_Å": {"O137": "H138 0.96, H139 0.96", "H138": "O137 0.96"}, "bader_charges_e": {"O137": -1.25, "H138": 0.62}, "homo_lumo_gap_eV": {"r²SCAN+rVV10": 7.19, "HSE06-D3(BJ)": 7.95}}, {"state": "the path's start", "is": "a minimum", "energy_eV": -0.48, "lengths_Å": {"Si81–O137": 3.66, "O117–H138": 1.99, "O137–H138": 0.97, "Si81–O117": 1.62}, "bonded_neighbours_Å": {"Si81": "O78 1.61, O57 1.62, O85 1.62, O117 1.62", "O117": "C121 1.43, Si81 1.62", "O137": "H138 0.97, H139 0.97", "H138": "O137 0.97"}, "bader_charges_e": {"Si81": 3.24, "O117": -1.39, "O137": -1.32, "H138": 0.66, "sum over the atoms from the gas": -0.02}, "gap_eV": {"r²SCAN+rVV10": 5.78, "HSE06-D3(BJ)": 6.79}, "dipole_e_Å": 0.4}, {"state": "the saddle", "is": "a saddle", "energy_eV": 1.0, "lengths_Å": {"Si81–O137": 1.87, "O117–H138": 1.1, "O137–H138": 1.35, "Si81–O117": 1.81}, "angles_deg": {"H138–O137–Si81": 75, "O117–Si81–O137": 73, "O137–H138–O117": 128, "Si81–O117–H138": 84}, "imaginary_wavenumber_per_cm": 558, "bonded_neighbours_Å": {"Si81": "O78 1.63, O85 1.63, O57 1.69, O117 1.81, O137 1.87", "O117": "H138 1.10, C121 1.45, Si81 1.81", "O137": "H139 0.96, Si81 1.87", "H138": "O117 1.10"}, "bader_charges_e": {"Si81": 3.25, "O117": -1.34, "O137": -1.36, "H138": 0.66}, "gap_eV": {"r²SCAN+rVV10": 6.13, "HSE06-D3(BJ)": 6.8}, "dipole_e_Å": 0.85}, {"state": "the path's end", "is": "a minimum", "energy_eV": -0.28, "lengths_Å": {"Si81–O137": 1.63, "O117–H138": 0.97, "O137–H138": 1.92, "Si81–O117": 4.13}, "bonded_neighbours_Å": {"Si81": "O78 1.61, O85 1.62, O57 1.62, O137 1.63", "O117": "H138 0.97, C121 1.41", "O137": "H139 0.97, Si81 1.63", "H138": "O117 0.97"}, "bader_charges_e": {"Si81": 3.24, "O117": -1.21, "O137": -1.47, "H138": 0.66}, "gap_eV": {"r²SCAN+rVV10": 5.08, "HSE06-D3(BJ)": 6.07}, "dipole_e_Å": 0.38}, {"state": "the surface after the step", "is": "a minimum", "lengths_Å": {"Si81–O137": 1.62}, "stiff_vibrations_per_cm": [3782], "bonded_neighbours_Å": {"Si81": "O78 1.62, O137 1.62, O57 1.62, O85 1.62", "O137": "H139 0.96, Si81 1.62"}, "bader_charges_e": {"Si81": 3.24, "O137": -1.49}, "gap_eV": {"r²SCAN+rVV10": 6.19, "HSE06-D3(BJ)": 7.01}, "band_edges_from_the_vacuum_eV": {"r²SCAN+rVV10": {"highest_filled": -6.82, "lowest_empty": -0.64}, "HSE06-D3(BJ)": {"highest_filled": -7.69, "lowest_empty": -0.68}}, "dipole_e_Å": 0.59}, {"state": "the leaving gas", "is": "a molecule of CH₄O", "lengths_Å": {"O117–H138": 0.96}, "stiff_vibrations_per_cm": [1370, 1467, 1488, 1501, 2982, 3036, 3109, 3803], "bonded_neighbours_Å": {"O117": "H138 0.96, C121 1.42", "H138": "O117 0.96"}, "bader_charges_e": {"O117": -1.16, "H138": 0.6}, "homo_lumo_gap_eV": {"r²SCAN+rVV10": 6.38, "HSE06-D3(BJ)": 7.06}}]}, "structures": {"about": "Positions in Å of the reacting groups and the atoms that hold them, with the vacuum along +z. The minima and saddles are r²SCAN+rVV10's. The slab is periodic in its plane, so two bonded atoms may be printed a cell apart.", "the path's start": "O57 5.34 11.04 11.75; O78 3.88 13.10 12.38; Si81 5.17 12.25 12.81; O85 6.50 13.17 12.83; O117 4.88 11.73 14.32; C121 5.87 11.04 15.10; H125 6.05 10.05 14.70; H129 6.81 11.61 15.13; H133 5.47 10.97 16.12; O137 3.96 14.19 15.66; H138 4.16 13.34 15.24; H139 3.19 14.53 15.18", "the saddle": "O57 5.44 11.10 11.96; O78 3.95 13.05 12.32; Si81 5.26 12.40 13.03; O85 6.73 13.08 12.85; O117 5.16 11.31 14.48; C121 6.21 10.45 14.97; H125 6.17 9.51 14.43; H129 7.18 10.92 14.85; H133 6.00 10.27 16.03; O137 4.91 13.50 14.51; H138 4.97 12.25 15.01; H139 4.05 13.94 14.45", "the path's end": "O57 5.33 11.08 11.70; O78 3.89 13.16 12.35; Si81 5.16 12.26 12.79; O85 6.49 13.18 12.86; O117 6.63 10.36 16.15; C121 7.79 11.14 15.94; H125 8.62 10.63 16.43; H129 8.03 11.23 14.87; H133 7.69 12.14 16.37; O137 4.88 11.68 14.29; H138 5.96 10.69 15.53; H139 3.96 11.40 14.42"}, "run_times": ["search for the step's paths with the learned potential PET-MAD and D3(BJ) (139 atoms): 2,366 s on 16 vCPUs (AMD EPYC).", "starts for a second search with the learned potential PET-MAD and D3(BJ) (139 atoms): 382 s on 8 vCPUs (AMD EPYC).", "searches for saddles and their ends with a learned potential, and not DFT (139 atoms): 83 s on one shared H100.", "single points on a second search's paths with the learned potential PET-MAD and D3(BJ) (139 atoms): 213 s on 4 vCPUs (AMD EPYC).", "search for the lowest product with the learned potential PET-MAD and D3(BJ) (139 atoms): 724 s on 16 vCPUs (AMD EPYC).", "first guesses at the step's saddles with the learned potential PET-MAD and D3(BJ) (139 atoms): 285 s on 16 vCPUs (AMD EPYC).", "relaxations with a learned potential, and not DFT (133 atoms): 52 s on one shared H100.", "checks of the proposed structures with the learned potential PET-MAD and D3(BJ) (139 atoms): 75 s on 8 vCPUs (AMD EPYC).", "single points of a molecule or a capped cluster in HSE06-D3(BJ), ωB97M-V, r²SCAN+rVV10, in a triple-zeta basis, in PySCF, 7 runs (3 to 15 atoms): 12 to 81 s each on 8 vCPUs (AMD EPYC).", "CCSD(T) of a molecule or a capped cluster in a triple-zeta basis, with MP2 in a quadruple-zeta one, in PySCF, 4 runs (3 to 12 atoms): 6 to 99 s each on 8 vCPUs (AMD EPYC).", "CCSD(T) of a molecule or a capped cluster in a triple-zeta basis, with MP2 in a quadruple-zeta one, in PySCF, 3 runs (15 atoms): 113 to 243 s each on 16 vCPUs (AMD EPYC, Intel Xeon)."]}